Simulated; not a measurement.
{"formula": "Sr2In3Bi3", "space_group": "Pmmm", "property": "surface energy and work function", "of": {"face": "(0 0 1)", "terminations": ["InBi, with In at 2.28 Å beneath it as cut", "In, with Sr at 0.20 Å beneath it as cut"]}, "method": {"name": "r²SCAN+rVV10 on a slab", "program": "dft", "known_error": "In our r²SCAN tests, work functions were 0.2 eV too low on average and up to 0.7 (37 faces of 16 crystals), and five elements' mean surface energies within 21% of measurement; compounds' are untested."}, "notes": ["The surface stress is rough: in our test on one face of a metal, it went from 0.8 to 1.9 N/m with the mesh and the thickness.", "The cut breaks 8.2 In–Bi (3.41 Å), 8.2 In–In (3.32 Å), 8.2 Sr–Bi (3.46 Å) and 8.2 Sr–In (3.54 Å) bonds per nm², for the two new faces together.", "The slab's two sides differ, so its energy and stress are their means, and any pair of numbers is in the order of the terminations.", "The slab is bare and stoichiometric. A learned potential (PET-OMat) chose its cut and starting positions, from which r²SCAN+rVV10 relaxed it, with its middle held. A reconstruction may have been missed, and no other thickness was tried.", "The values leave out spin–orbit coupling."], "values": {"mean_surface_energy_J_per_m2": 0.75, "work_function_eV": [4.39, 2.53], "mean_tensile_surface_stress_averaged_over_directions_N_per_m": 0.5, "outer_atoms_move_out_from_slab_middle_A": [{"In": 0.06, "Bi": 0.1}, {"In": -0.5}]}, "structure": {"cell": {"a": 4.817, "b": 5.058, "c": 9.866}, "sites": [["Sr", "2q", 0, 0, 0.2515], ["In", "1e", 0, 0.5, 0], ["In", "2t", 0.5, 0.5, 0.2312], ["Bi", "1b", 0.5, 0, 0], ["Bi", "1d", 0.5, 0, 0.5], ["Bi", "1g", 0, 0.5, 0.5]], "relaxed_in": "r²SCAN+rVV10", "starting_structure": "a calculated one from the Alexandria database", "slab": {"atoms": 16, "thickness_A": 19.7, "surface_cell": {"a": 4.82, "b": 5.06, "gamma": 90.0}}}, "ground_state": {"method": "r²SCAN+rVV10", "program": "dft", "energy_above_hull_meV_per_atom": 72, "magnetic_order": "none"}, "notes_on_the_results": {"notes": ["Another cut of this face gives 0.69 J/m², as the mean of its two sides.", "Another cut of this face gives 0.72 J/m²."]}, "run_times": {"this_property": ["The learned potential PET-OMat, first guess at the structure, which DFT may not use (8 atoms): 6 s on 4 vCPUs (Intel Xeon).", "The learned potential PET-OMat, screening and relaxations of candidate slabs, 3 runs (at most 112 atoms): from 22 s (1 face) to 3.8 min (12 faces) on 16 vCPUs, summing to 4.8 min.", "r²SCAN+rVV10 relaxation in a fixed cell, 6 runs (cell with vacuum): from 20 s (16 atoms, 64 k-points, 4 steps) to 3.5 min (32 atoms, 32 k-points, 12 steps) on 16 vCPUs, summing to 8.8 min.", "r²SCAN+rVV10 single point, 10 runs: from 9 s (8 atoms, 936 k-points) to 3.1 min (32 atoms, 66 k-points, cell with vacuum) on 16 vCPUs, summing to 10 min.", "Together these used 6.3 vCPU-hours.", "These runs were for 6 cuts of its faces together."]}}